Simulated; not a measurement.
{"formula": "Cs2RuBr2F4", "space_group": "Fmmm", "property": "altermagnetism and spin splitting", "method": {"name": "r²SCAN+rVV10", "program": "dft", "known_error": "Its classing of a given order agreed with a second analysis for all 137 antiferromagnets in our tests, so it is as sure as the calculated order and structure."}, "notes": ["These values belong to the calculated collinear order, which may well not be the real one, and another order would have others.", "In the calculated order, spins are opposed in all of the Ru–Ru pairs at 6.41 Å and in none at 6.69 Å. The real crystal's pattern can be another.", "The remaining notes are on the crystal's structure and ground state.", "Without a U, the gap in r²SCAN+rVV10 of a compound with moments on an open d shell can be several times too narrow.", "r²SCAN+rVV10 can choose the wrong magnetic order, or give one to a crystal that really has none."], "caution": "The crystal's structure or ground state is in some doubt; see the notes after the results.", "values": {"is_altermagnet": false, "largest_spin_moment_within_a_sphere_μB": 1.16}, "structure": {"cell": {"a": 8.392, "b": 9.699, "c": 10.412}, "sites": [["Cs", "8f", 0.25, 0.25, 0.25], ["Ru", "4a", 0, 0, 0], ["Br", "8g", 0.2962, 0, 0], ["F", "8h", 0, 0.1954, 0], ["F", "8i", 0, 0, 0.1886]], "relaxed_in": "r²SCAN+rVV10", "starting_structure": "a calculated one from the Alexandria database"}, "ground_state": {"method": "r²SCAN+rVV10", "program": "dft", "energy_above_hull_meV_per_atom": 30, "magnetic_order": "antiferromagnetic"}, "notes_on_the_results": {"notes": ["It isn't an altermagnet, since a translation takes one spin's atoms to the other's, which makes the two spins' bands the same at every k-point. None of the orders that were searched is one.", "The remaining notes are on the crystal's structure and ground state.", "The crystal's relaxation began in space group I4/mmm with 9 atoms in the primitive cell, and didn't keep that symmetry.", "The ground state leaves out spin–orbit coupling, which is strong on Ru, and can change or remove the moments, and with them the order and any gap."]}}